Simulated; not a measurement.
{"material": "amorphous Al₀.₉Mg₀.₁O₁.₄₅ on InP", "family": "amorphous insulators on silicon, germanium and other cubic channels", "design": {"channel": "InP", "host": "Al", "guest": "Mg", "share": 0.1, "nitrogen": 0}, "what": "one periodic stack of amorphous Al₀.₉Mg₀.₁O₁.₄₅ and InP(001), with two interfaces", "formula": "Al64In48Mg7O115P40", "method": "A stack is periodic, with two abrupt interfaces on InP(001), and has no native oxide, interlayer, hydrogen or fixed charge. Both of the channel's faces end in In. The insulator has just enough extra anions to take the electrons of the faces' cut bonds. The insulator was melted and quenched between the faces by the learned potential PET-MAD, with every mass set to 25 u, under restraints that keep the channel whole, its back bonds free of anions, the anions apart and the film unpolarised. Then r²SCAN relaxed it for up to about eight steps at one k-point, with the channel's inner planes held, and lined up the two sides by the potentials at their atoms. The insulator's edges are medians over 6 cells of the glass alone, which PET-MAD quenched and r²SCAN relaxed. They are from PBE0 with 1/ε∞ of exact exchange, in one snapshot of PET-MAD's zero-point and 300 K vibrations. The channel's edges are HSE06's at r²SCAN's lattice, with the valence edge raised as spin–orbit coupling raises r²SCAN's. The code is our DFT code, but for the channel's lattice and spin–orbit shift and the glass's ε∞, which are VASP's.", "check_against_measurements": {"summary": "This method failed its check, against internal photoemission from one group on 12 channels and photoemission from seven groups on silicon. Between channels, a change in the insulator's conduction edge over the channel's valence edge was 0.68 eV off (root mean square), where 0.5 was allowed and predicting no change gives 0.70. A change of insulator was 0.69 eV off for electrons, against 0.64, and 0.87 for holes, against 0.92. Without silica, both were about twice as far off as predicting no change. Against internal photoemission, the conduction edges of insulators other than silica lay 0.5 eV too low on silicon, on average, and 0.5 eV too high on germanium. Barriers for holes were 0.7 eV too high on average, and Al₂O₃'s and HfO₂'s on silicon 0.9 to 2.3 eV too high. Nine of the alloy channels weren't compared, SiGe among them. The channel's gap, which the barrier for electrons subtracts, is unchecked, as are the density, the permittivity and the bonds.", "properties": {}}, "caveats": ["The potential feels no long-range field, and it sets where the ions near the interface end up, and so the interface's dipole. Melting eight pairs again in r²SCAN moved their mean barriers by up to 0.7 eV, and the standard errors leave that out.", "A stack has a gap if r²SCAN gives it over 0.3 eV at its one k-point. The others are averaged in, and the mean is unsound if they are the majority.", "By our own rule, a cell is partly crystallised if its cations' strongest Bragg peak is over half a perfect crystal's. Glassy ones have 0.15 to 0.4 of it, and some lie between.", "The hybrid's gaps of these glasses can miss those of real films by about 2 eV either way. Silica's is 9.9 eV against a measured 8.9 (Afanas'ev and Stesmans, 2000)."], "against_photoemission": "This very pair wasn't compared. In the check's Al₂O₃ on InP, the insulator's conduction edge over the channel's valence edge is within 0.1 eV of one group's measured value, and the barrier for holes is 1.08 eV above what follows from that group's gap of the insulator. This design may miss by another amount.", "this_stack": {"electron_barrier_ev": 2.874, "hole_barrier_ev": 2.881, "r2scan_gap_at_one_k_point_ev": 0.179}, "mean_of_all_stacks": {"electron_barrier_ev": 2.749, "hole_barrier_ev": 3.005, "percent_with_a_gap": 90.0}, "partly_crystallised": false, "strongest_bragg_peak_of_the_cations": 0.128, "mean_atom_of_the_channel_faces": {"bonds_to_insulator_anions": 2.375, "bonds_to_insulator_cations": 0.625, "bonds_along_the_face": 0.0, "share_with_under_four_bonds": 0.125}, "largest_force_left_ev_angstrom": 0.117, "quench_ps": 14.4, "structure_from_learned_potential": {"lattice_angstrom": [[11.81, 0.0, 0.0], [0.0, 11.81, 0.0], [0.0, 0.0, 32.037]], "sites_fractional": [["In", 0.9996, 0.015, 0.4613], ["In", 0.2585, 0.2494, 0.4614], ["In", 0.0062, 0.5113, 0.4492], ["In", 0.2415, 0.761, 0.4517], ["In", 0.4986, 0.0029, 0.452], ["In", 0.7577, 0.2651, 0.4565], ["In", 0.5278, 0.6151, 0.5149], ["In", 0.7735, 0.7702, 0.4654], ["P", 0.1396, 0.3762, 0.4127], ["P", 0.381, 0.1379, 0.4108], ["P", 0.1191, 0.8921, 0.4092], ["P", 0.3847, 0.6236, 0.4212], ["P", 0.6159, 0.3948, 0.4201], ["P", 0.8797, 0.1315, 0.4116], ["P", 0.6319, 0.8692, 0.4162], ["P", 0.8688, 0.6362, 0.412], ["In", 0.0063, 0.2551, 0.3685], ["In", 0.2548, 0.0068, 0.367], ["In", 0.0013, 0.7552, 0.3675], ["In", 0.2643, 0.5105, 0.3704], ["In", 0.5159, 0.2665, 0.3698], ["In", 0.7531, 0.0021, 0.3696], ["In", 0.4976, 0.743, 0.3711], ["In", 0.7439, 0.4967, 0.3707], ["P", 0.125, 0.125, 0.3225], ["P", 0.375, 0.375, 0.3225], ["P", 0.125, 0.625, 0.3225], ["P", 0.375, 0.875, 0.3225], ["P", 0.625, 0.125, 0.3225], ["P", 0.875, 0.375, 0.3225], ["P", 0.625, 0.625, 0.3225], ["P", 0.875, 0.875, 0.3225], ["In", 0.0, 0.0, 0.2765], ["In", 0.25, 0.25, 0.2765], ["In", 0.0, 0.5, 0.2765], ["In", 0.25, 0.75, 0.2765], ["In", 0.5, 0.0, 0.2765], ["In", 0.75, 0.25, 0.2765], ["In", 0.5, 0.5, 0.2765], ["In", 0.75, 0.75, 0.2765], ["P", 0.125, 0.375, 0.2304], ["P", 0.375, 0.125, 0.2304], ["P", 0.125, 0.875, 0.2304], ["P", 0.375, 0.625, 0.2304], ["P", 0.625, 0.375, 0.2304], ["P", 0.875, 0.125, 0.2304], ["P", 0.625, 0.875, 0.2304], ["P", 0.875, 0.625, 0.2304], ["In", 0.0, 0.25, 0.1843], ["In", 0.25, 0.0, 0.1843], ["In", 0.0, 0.75, 0.1843], ["In", 0.25, 0.5, 0.1843], ["In", 0.5, 0.25, 0.1843], ["In", 0.75, 0.0, 0.1843], ["In", 0.5, 0.75, 0.1843], ["In", 0.75, 0.5, 0.1843], ["P", 0.125, 0.125, 0.1382], ["P", 0.375, 0.375, 0.1382], ["P", 0.125, 0.625, 0.1382], ["P", 0.375, 0.875, 0.1382], ["P", 0.625, 0.125, 0.1382], ["P", 0.875, 0.375, 0.1382], ["P", 0.625, 0.625, 0.1382], ["P", 0.875, 0.875, 0.1382], ["In", 0.0092, 0.9903, 0.0947], ["In", 0.26, 0.2425, 0.0909], ["In", 0.0026, 0.4948, 0.0935], ["In", 0.251, 0.7509, 0.0921], ["In", 0.4921, 0.0073, 0.0899], ["In", 0.7457, 0.2543, 0.0922], ["In", 0.4997, 0.4987, 0.0911], ["In", 0.7467, 0.7532, 0.0938], ["P", 0.1368, 0.3776, 0.0483], ["P", 0.378, 0.1286, 0.0363], ["P", 0.1207, 0.8658, 0.0452], ["P", 0.3739, 0.6283, 0.0451], ["P", 0.618, 0.3696, 0.0427], ["P", 0.8795, 0.1187, 0.0545], ["P", 0.6253, 0.8814, 0.0466], ["P", 0.8635, 0.6143, 0.0516], ["In", 0.0188, 0.231, 0.0149], ["In", 0.2422, 0.9904, 0.9989], ["In", 0.9892, 0.7238, 0.0048], ["In", 0.2435, 0.5098, 0.9975], ["In", 0.4902, 0.2876, 0.9837], ["In", 0.7678, 0.9977, 0.0052], ["In", 0.5204, 0.7376, 0.0048], ["In", 0.7289, 0.5172, 0.0025], ["O", 0.3058, 0.8007, 0.7115], ["Al", 0.2976, 0.425, 0.554], ["O", 0.5785, 0.0603, 0.813], ["Al", 0.734, 0.7723, 0.8525], ["O", 0.9027, 0.3725, 0.4678], ["Al", 0.3167, 0.1763, 0.7117], ["O", 0.6439, 0.4446, 0.5759], ["Al", 0.7822, 0.329, 0.6788], ["O", 0.6496, 0.0162, 0.8911], ["O", 0.3463, 0.8987, 0.4788], ["Al", 0.8608, 0.572, 0.9145], ["Al", 0.9798, 0.3914, 0.599], ["O", 0.8124, 0.8563, 0.8921], ["Al", 0.3324, 0.8819, 0.8199], ["Al", 0.7396, 0.5466, 0.8384], ["O", 0.499, 0.9147, 0.6843], ["Mg", 0.9763, 0.4906, 0.6746], ["Mg", 0.8001, 0.2114, 0.939], ["Al", 0.8291, 0.3298, 0.8531], ["O", 0.0075, 0.2396, 0.735], ["O", 0.2626, 0.3903, 0.6083], ["Al", 0.2111, 0.1935, 0.8017], ["O", 0.5352, 0.812, 0.5481], ["Al", 0.1462, 0.9716, 0.6846], ["O", 0.5375, 0.3777, 0.7645], ["O", 0.3435, 0.1455, 0.8168], ["O", 0.1188, 0.5064, 0.8644], ["O", 0.1775, 0.1041, 0.4904], ["Al", 0.6974, 0.3073, 0.5697], ["O", 0.3496, 0.1401, 0.6173], ["O", 0.8724, 0.7571, 0.7498], ["O", 0.9793, 0.8932, 0.81], ["Al", 0.0965, 0.5613, 0.7435], ["Mg", 0.3974, 0.6222, 0.7721], ["O", 0.6207, 0.0955, 0.6427], ["O", 0.1701, 0.9319, 0.6324], ["Al", 0.1969, 0.3866, 0.8749], ["O", 0.4545, 0.1535, 0.7383], ["Al", 0.6324, 0.0903, 0.5235], ["Al", 0.5147, 0.4468, 0.6031], ["Al", 0.7676, 0.7607, 0.6462], ["O", 0.7188, 0.422, 0.8042], ["Al", 0.368, 0.9846, 0.9113], ["Al", 0.2401, 0.0412, 0.6021], ["O", 0.2101, 0.8866, 0.783], ["Al", 0.0063, 0.183, 0.8456], ["O", 0.3948, 0.2979, 0.6889], ["O", 0.1445, 0.3191, 0.9237], ["Al", 0.7398, 0.5074, 0.6153], ["O", 0.6326, 0.4735, 0.8686], ["O", 0.4728, 0.6052, 0.9006], ["O", 0.7576, 0.4891, 0.9406], ["O", 0.6947, 0.7227, 0.6936], ["Al", 0.678, 0.8425, 0.5607], ["Al", 0.0007, 0.8354, 0.5266], ["Al", 0.9994, 0.535, 0.8354], ["O", 0.2978, 0.9719, 0.5573], ["O", 0.229, 0.2421, 0.7504], ["O", 0.2574, 0.5368, 0.9311], ["O", 0.2012, 0.5433, 0.5585], ["Al", 0.1879, 0.7774, 0.7472], ["O", 0.269, 0.6167, 0.6464], ["O", 0.9533, 0.095, 0.5179], ["O", 0.2445, 0.6162, 0.7393], ["O", 0.0952, 0.0978, 0.8068], ["Al", 0.131, 0.2934, 0.7112], ["Mg", 0.3996, 0.2212, 0.8693], ["O", 0.2085, 0.2278, 0.6713], ["Al", 0.5821, 0.0758, 0.9349], ["Al", 0.1138, 0.9539, 0.8165], ["O", 0.4747, 0.3059, 0.6147], ["Al", 0.5556, 0.4217, 0.818], ["O", 0.0114, 0.4803, 0.783], ["Al", 0.478, 0.6753, 0.8511], ["O", 0.9636, 0.5356, 0.516], ["O", 0.0116, 0.6272, 0.7034], ["O", 0.3419, 0.3782, 0.8812], ["O", 0.7597, 0.743, 0.5309], ["O", 0.6756, 0.5531, 0.7342], ["O", 0.818, 0.4654, 0.6595], ["O", 0.1189, 0.6288, 0.9805], ["Mg", 0.8685, 0.6304, 0.5586], ["Al", 0.5119, 0.2877, 0.7221], ["Al", 0.6176, 0.5554, 0.9185], ["O", 0.0781, 0.109, 0.8899], ["Al", 0.1211, 0.593, 0.9232], ["O", 0.8827, 0.0761, 0.8443], ["Al", 0.0084, 0.0448, 0.9313], ["Al", 0.5932, 0.6026, 0.691], ["Al", 0.3234, 0.6586, 0.6927], ["O", 0.6548, 0.1244, 0.472], ["Mg", 0.0316, 0.835, 0.6139], ["O", 0.9446, 0.28, 0.8853], ["O", 0.744, 0.9081, 0.8237], ["O", 0.8636, 0.0598, 0.9283], ["O", 0.6034, 0.1896, 0.5633], ["O", 0.9071, 0.6892, 0.9442], ["O", 0.9343, 0.6676, 0.838], ["Al", 0.8574, 0.9854, 0.8007], ["O", 0.459, 0.6261, 0.7119], ["O", 0.993, 0.5017, 0.9277], ["O", 0.1091, 0.1097, 0.9689], ["O", 0.6816, 0.1223, 0.9721], ["O", 0.9868, 0.2954, 0.6407], ["O", 0.7405, 0.2854, 0.6222], ["O", 0.5881, 0.5307, 0.6429], ["Al", 0.0939, 0.6049, 0.5291], ["O", 0.4959, 0.5603, 0.8141], ["O", 0.4269, 0.4954, 0.5625], ["O", 0.359, 0.3936, 0.9726], ["Al", 0.2394, 0.9729, 0.5061], ["O", 0.8766, 0.0996, 0.6065], ["O", 0.74, 0.6435, 0.8852], ["O", 0.1186, 0.1249, 0.5916], ["Al", 0.5055, 0.1521, 0.6056], ["O", 0.1292, 0.715, 0.896], ["O", 0.2655, 0.319, 0.5194], ["Al", 0.5724, 0.9515, 0.6409], ["O", 0.5233, 0.2107, 0.923], ["O", 0.0878, 0.8525, 0.7118], ["O", 0.0251, 0.7132, 0.5587], ["O", 0.1024, 0.4354, 0.7114], ["O", 0.0306, 0.9012, 0.9256], ["O", 0.682, 0.861, 0.6187], ["O", 0.582, 0.7901, 0.8545], ["O", 0.9217, 0.2929, 0.9678], ["O", 0.2057, 0.9163, 0.8579], ["O", 0.6158, 0.6325, 0.9702], ["Al", 0.391, 0.472, 0.9216], ["O", 0.4763, 0.982, 0.9485], ["O", 0.6448, 0.3261, 0.7024], ["O", 0.8675, 0.4789, 0.8594], ["O", 0.0504, 0.5088, 0.6206], ["Al", 0.966, 0.7657, 0.7054], ["Al", 0.6887, 0.4095, 0.7493], ["Al", 0.8996, 0.3907, 0.5229], ["Al", 0.4444, 0.9299, 0.5506], ["Al", 0.5784, 0.9468, 0.8471], ["O", 0.8716, 0.029, 0.7507], ["Al", 0.3286, 0.2825, 0.6382], ["O", 0.1336, 0.6364, 0.4783], ["O", 0.9111, 0.2759, 0.8109], ["O", 0.8779, 0.8742, 0.986], ["O", 0.4992, 0.0288, 0.5158], ["Al", 0.3886, 0.9246, 0.7189], ["O", 0.7759, 0.6521, 0.6096], ["O", 0.4232, 0.9436, 0.8616], ["Al", 0.796, 0.0037, 0.8811], ["O", 0.3115, 0.1253, 0.91], ["O", 0.9148, 0.8637, 0.4829], ["O", 0.3712, 0.7372, 0.8186], ["O", 0.8548, 0.4587, 0.577], ["O", 0.7291, 0.9872, 0.5458], ["Al", 0.9442, 0.3497, 0.7657], ["O", 0.7791, 0.2942, 0.5253], ["Al", 0.1603, 0.8499, 0.9045], ["O", 0.0292, 0.0697, 0.6781], ["Al", 0.1797, 0.1751, 0.9219], ["Al", 0.1953, 0.5257, 0.6154], ["O", 0.0139, 0.3277, 0.5513], ["O", 0.2772, 0.0279, 0.7052], ["O", 0.832, 0.3768, 0.7321], ["O", 0.1294, 0.8779, 0.5069], ["O", 0.4122, 0.9439, 0.7736], ["Al", 0.5949, 0.3283, 0.893], ["O", 0.9084, 0.8047, 0.657], ["O", 0.7315, 0.2737, 0.8891], ["O", 0.9478, 0.9074, 0.5702], ["Al", 0.759, 0.1441, 0.6369], ["Al", 0.9983, 0.3555, 0.9272], ["O", 0.7278, 0.6712, 0.8047], ["Al", 0.0132, 0.1522, 0.6297], ["O", 0.8223, 0.1792, 0.6845], ["O", 0.2615, 0.9093, 0.94], ["Al", 0.9627, 0.7517, 0.7964], ["Al", 0.7424, 0.6818, 0.7489], ["O", 0.149, 0.2825, 0.8389], ["O", 0.4948, 0.9935, 0.5967], ["O", 0.0849, 0.695, 0.7748], ["Al", 0.9281, 0.1216, 0.7167], ["O", 0.5408, 0.4222, 0.9339], ["Al", 0.8982, 0.8306, 0.934], ["Al", 0.875, 0.029, 0.5569], ["O", 0.5265, 0.299, 0.8455], ["Mg", 0.0883, 0.1888, 0.5357], ["Al", 0.4564, 0.0851, 0.7876]]}, "structure_after_r2scan": {"lattice_angstrom": [[11.81, 0.0, 0.0], [0.0, 11.81, 0.0], [0.0, 0.0, 32.037]], "sites_fractional": [["In", 0.9951, 0.0043, 0.4639], ["In", 0.2574, 0.2514, 0.4641], ["In", 0.0004, 0.5077, 0.4507], ["In", 0.2385, 0.7596, 0.4545], ["In", 0.4928, 0.0011, 0.4531], ["In", 0.756, 0.2571, 0.4606], ["In", 0.5211, 0.6184, 0.5213], ["In", 0.7655, 0.7649, 0.4666], ["P", 0.1359, 0.3742, 0.4148], ["P", 0.3756, 0.1372, 0.4125], ["P", 0.1168, 0.888, 0.4092], ["P", 0.38, 0.6253, 0.4183], ["P", 0.6179, 0.3861, 0.4181], ["P", 0.8794, 0.1264, 0.4127], ["P", 0.6281, 0.8692, 0.4171], ["P", 0.8646, 0.6338, 0.4132], ["In", 0.0045, 0.2535, 0.3692], ["In", 0.2532, 0.0056, 0.3677], ["In", 0.9976, 0.7511, 0.3679], ["In", 0.2591, 0.5041, 0.3702], ["In", 0.5097, 0.2606, 0.3694], ["In", 0.7509, 0.9998, 0.37], ["In", 0.4999, 0.7449, 0.3703], ["In", 0.744, 0.4962, 0.3701], ["P", 0.125, 0.125, 0.3225], ["P", 0.375, 0.375, 0.3225], ["P", 0.125, 0.625, 0.3225], ["P", 0.375, 0.875, 0.3225], ["P", 0.625, 0.125, 0.3225], ["P", 0.875, 0.375, 0.3225], ["P", 0.625, 0.625, 0.3225], ["P", 0.875, 0.875, 0.3225], ["In", 0.0, 0.0, 0.2765], ["In", 0.25, 0.25, 0.2765], ["In", 0.0, 0.5, 0.2765], ["In", 0.25, 0.75, 0.2765], ["In", 0.5, 0.0, 0.2765], ["In", 0.75, 0.25, 0.2765], ["In", 0.5, 0.5, 0.2765], ["In", 0.75, 0.75, 0.2765], ["P", 0.125, 0.375, 0.2304], ["P", 0.375, 0.125, 0.2304], ["P", 0.125, 0.875, 0.2304], ["P", 0.375, 0.625, 0.2304], ["P", 0.625, 0.375, 0.2304], ["P", 0.875, 0.125, 0.2304], ["P", 0.625, 0.875, 0.2304], ["P", 0.875, 0.625, 0.2304], ["In", 0.0, 0.25, 0.1843], ["In", 0.25, 0.0, 0.1843], ["In", 0.0, 0.75, 0.1843], ["In", 0.25, 0.5, 0.1843], ["In", 0.5, 0.25, 0.1843], ["In", 0.75, 0.0, 0.1843], ["In", 0.5, 0.75, 0.1843], ["In", 0.75, 0.5, 0.1843], ["P", 0.125, 0.125, 0.1382], ["P", 0.375, 0.375, 0.1382], ["P", 0.125, 0.625, 0.1382], ["P", 0.375, 0.875, 0.1382], ["P", 0.625, 0.125, 0.1382], ["P", 0.875, 0.375, 0.1382], ["P", 0.625, 0.625, 0.1382], ["P", 0.875, 0.875, 0.1382], ["In", 0.009, 0.9901, 0.0945], ["In", 0.2599, 0.2426, 0.0908], ["In", 0.0029, 0.4941, 0.0938], ["In", 0.2516, 0.7508, 0.0921], ["In", 0.4925, 0.0065, 0.0895], ["In", 0.7456, 0.2542, 0.0923], ["In", 0.5001, 0.4989, 0.0905], ["In", 0.7465, 0.7531, 0.0932], ["P", 0.1364, 0.3781, 0.0485], ["P", 0.3771, 0.1281, 0.0362], ["P", 0.1201, 0.8644, 0.0453], ["P", 0.3747, 0.6293, 0.0446], ["P", 0.6177, 0.3677, 0.0427], ["P", 0.8777, 0.1177, 0.0546], ["P", 0.6244, 0.88, 0.046], ["P", 0.8632, 0.612, 0.0522], ["In", 0.0188, 0.2299, 0.0156], ["In", 0.2412, 0.9892, 0.9993], ["In", 0.9891, 0.7217, 0.0055], ["In", 0.2424, 0.5111, 0.9979], ["In", 0.4884, 0.2842, 0.9843], ["In", 0.7661, 0.9982, 0.0046], ["In", 0.5188, 0.7392, 0.0022], ["In", 0.7296, 0.5151, 0.0027], ["O", 0.2996, 0.7965, 0.7133], ["Al", 0.3005, 0.4297, 0.5565], ["O", 0.5748, 0.0557, 0.8144], ["Al", 0.7296, 0.7677, 0.8541], ["O", 0.8953, 0.3697, 0.4695], ["Al", 0.3121, 0.1722, 0.7132], ["O", 0.6396, 0.4397, 0.578], ["Al", 0.7784, 0.324, 0.6801], ["O", 0.6449, 0.0109, 0.8929], ["O", 0.3353, 0.8976, 0.4796], ["Al", 0.858, 0.5683, 0.9152], ["Al", 0.9744, 0.3865, 0.6004], ["O", 0.8073, 0.852, 0.8942], ["Al", 0.3281, 0.8776, 0.8215], ["Al", 0.7367, 0.5418, 0.8391], ["O", 0.4923, 0.9098, 0.686], ["Mg", 0.9721, 0.4859, 0.6761], ["Mg", 0.7962, 0.2116, 0.9406], ["Al", 0.8257, 0.3241, 0.8545], ["O", 0.0028, 0.2354, 0.7362], ["O", 0.2596, 0.3889, 0.6097], ["Al", 0.2067, 0.1879, 0.8033], ["O", 0.5253, 0.8041, 0.5519], ["Al", 0.1407, 0.9671, 0.6866], ["O", 0.5327, 0.375, 0.7651], ["O", 0.3389, 0.139, 0.8181], ["O", 0.118, 0.5019, 0.8639], ["O", 0.1739, 0.1097, 0.4936], ["Al", 0.6896, 0.3012, 0.5716], ["O", 0.3427, 0.137, 0.6181], ["O", 0.8673, 0.7528, 0.7514], ["O", 0.9748, 0.8879, 0.8121], ["Al", 0.0911, 0.5568, 0.7447], ["Mg", 0.3903, 0.6165, 0.7742], ["O", 0.6135, 0.0912, 0.6446], ["O", 0.1641, 0.9279, 0.6341], ["Al", 0.1945, 0.3824, 0.8763], ["O", 0.4499, 0.1493, 0.7398], ["Al", 0.6238, 0.0833, 0.5255], ["Al", 0.5124, 0.4442, 0.6067], ["Al", 0.7617, 0.757, 0.6481], ["O", 0.7144, 0.4183, 0.8047], ["Al", 0.3631, 0.9793, 0.9124], ["Al", 0.2329, 0.0375, 0.6039], ["O", 0.205, 0.8815, 0.785], ["Al", 0.0022, 0.178, 0.8473], ["O", 0.3907, 0.2932, 0.6901], ["O", 0.1405, 0.3153, 0.925], ["Al", 0.7364, 0.5042, 0.6167], ["O", 0.6296, 0.4684, 0.8692], ["O", 0.4705, 0.6007, 0.9023], ["O", 0.7563, 0.483, 0.941], ["O", 0.6891, 0.7197, 0.6953], ["Al", 0.6698, 0.8355, 0.5631], ["Al", 0.9929, 0.8319, 0.5285], ["Al", 0.9959, 0.5298, 0.8363], ["O", 0.2905, 0.9674, 0.559], ["O", 0.2241, 0.2376, 0.7521], ["O", 0.2544, 0.5321, 0.931], ["O", 0.1986, 0.543, 0.5605], ["Al", 0.182, 0.7732, 0.7489], ["O", 0.2611, 0.6151, 0.6484], ["O", 0.9393, 0.0868, 0.5192], ["O", 0.2391, 0.6116, 0.741], ["O", 0.0901, 0.0927, 0.8083], ["Al", 0.1269, 0.2894, 0.713], ["Mg", 0.3961, 0.2155, 0.8704], ["O", 0.2037, 0.2245, 0.6729], ["Al", 0.5764, 0.0731, 0.936], ["Al", 0.1091, 0.949, 0.8183], ["O", 0.4694, 0.3028, 0.6158], ["Al", 0.5519, 0.4177, 0.8187], ["O", 0.0062, 0.4747, 0.784], ["Al", 0.4742, 0.6709, 0.8526], ["O", 0.9618, 0.5325, 0.5167], ["O", 0.006, 0.6229, 0.7045], ["O", 0.339, 0.3724, 0.8829], ["O", 0.7475, 0.7348, 0.532], ["O", 0.6719, 0.5493, 0.7354], ["O", 0.8152, 0.4589, 0.6599], ["O", 0.1179, 0.6287, 0.9799], ["Mg", 0.8638, 0.6269, 0.5597], ["Al", 0.5079, 0.2829, 0.7232], ["Al", 0.616, 0.5495, 0.9192], ["O", 0.0725, 0.1035, 0.8915], ["Al", 0.1196, 0.5899, 0.9228], ["O", 0.8781, 0.0711, 0.8466], ["Al", 0.0038, 0.0403, 0.9334], ["Al", 0.5879, 0.5997, 0.6932], ["Al", 0.3179, 0.655, 0.6946], ["O", 0.6477, 0.1211, 0.4743], ["Mg", 0.0244, 0.833, 0.6163], ["O", 0.9401, 0.2754, 0.8872], ["O", 0.7397, 0.9036, 0.8256], ["O", 0.8583, 0.0566, 0.9312], ["O", 0.5957, 0.1838, 0.5647], ["O", 0.9005, 0.684, 0.946], ["O", 0.9295, 0.6615, 0.8393], ["Al", 0.8532, 0.9808, 0.8028], ["O", 0.4532, 0.6212, 0.7135], ["O", 0.9915, 0.4996, 0.9275], ["O", 0.1055, 0.1069, 0.97], ["O", 0.6747, 0.1234, 0.973], ["O", 0.9798, 0.2892, 0.6412], ["O", 0.735, 0.2788, 0.6234], ["O", 0.5866, 0.5276, 0.6453], ["Al", 0.0911, 0.602, 0.5307], ["O", 0.4905, 0.5555, 0.8157], ["O", 0.4254, 0.5054, 0.5684], ["O", 0.3602, 0.3955, 0.9745], ["Al", 0.233, 0.9761, 0.5078], ["O", 0.8688, 0.0924, 0.6083], ["O", 0.7368, 0.6383, 0.8861], ["O", 0.1092, 0.1176, 0.5931], ["Al", 0.4986, 0.1482, 0.6075], ["O", 0.1227, 0.7122, 0.8956], ["O", 0.2885, 0.3324, 0.5179], ["Al", 0.5657, 0.947, 0.643], ["O", 0.5166, 0.2061, 0.9227], ["O", 0.0819, 0.8484, 0.7135], ["O", 0.0213, 0.7102, 0.5596], ["O", 0.0992, 0.4315, 0.7125], ["O", 0.026, 0.8965, 0.9278], ["O", 0.6751, 0.8562, 0.6205], ["O", 0.578, 0.7856, 0.8561], ["O", 0.9185, 0.2935, 0.9695], ["O", 0.202, 0.9137, 0.8597], ["O", 0.6157, 0.6278, 0.9705], ["Al", 0.3892, 0.4678, 0.9227], ["O", 0.4713, 0.9782, 0.95], ["O", 0.6408, 0.3208, 0.7033], ["O", 0.8642, 0.4728, 0.8601], ["O", 0.0452, 0.5034, 0.6217], ["Al", 0.9605, 0.7613, 0.7071], ["Al", 0.684, 0.4053, 0.7499], ["Al", 0.8943, 0.3884, 0.5248], ["Al", 0.4363, 0.9245, 0.5535], ["Al", 0.5751, 0.9423, 0.8483], ["O", 0.8677, 0.0251, 0.753], ["Al", 0.3229, 0.2791, 0.6398], ["O", 0.1321, 0.6379, 0.4803], ["O", 0.9076, 0.2701, 0.8124], ["O", 0.8736, 0.8699, 0.9877], ["O", 0.4929, 0.0186, 0.5171], ["Al", 0.3824, 0.9201, 0.7207], ["O", 0.7714, 0.6493, 0.6109], ["O", 0.4198, 0.9392, 0.863], ["Al", 0.7911, 0.9995, 0.8833], ["O", 0.3061, 0.1197, 0.9113], ["O", 0.9078, 0.8537, 0.4843], ["O", 0.3665, 0.7328, 0.8207], ["O", 0.8514, 0.4568, 0.5776], ["O", 0.7192, 0.9791, 0.5474], ["Al", 0.9386, 0.3443, 0.7671], ["O", 0.7737, 0.2909, 0.5276], ["Al", 0.155, 0.8459, 0.9059], ["O", 0.0231, 0.0642, 0.6796], ["Al", 0.1748, 0.1711, 0.9225], ["Al", 0.1896, 0.523, 0.6172], ["O", 0.0095, 0.3238, 0.5522], ["O", 0.2713, 0.0237, 0.707], ["O", 0.8278, 0.3725, 0.733], ["O", 0.1142, 0.8911, 0.508], ["O", 0.4075, 0.9392, 0.7751], ["Al", 0.5906, 0.323, 0.893], ["O", 0.9018, 0.8016, 0.659], ["O", 0.7268, 0.2675, 0.8896], ["O", 0.9354, 0.8992, 0.5722], ["Al", 0.7522, 0.1384, 0.6391], ["Al", 0.9948, 0.3533, 0.9284], ["O", 0.723, 0.667, 0.8059], ["Al", 0.005, 0.1458, 0.6316], ["O", 0.8172, 0.1737, 0.6861], ["O", 0.2574, 0.9034, 0.9412], ["Al", 0.9572, 0.7468, 0.798], ["Al", 0.7371, 0.6783, 0.7503], ["O", 0.146, 0.2759, 0.8412], ["O", 0.4884, 0.9892, 0.5986], ["O", 0.0787, 0.6905, 0.7759], ["Al", 0.9232, 0.1169, 0.7185], ["O", 0.5395, 0.4162, 0.9344], ["Al", 0.8933, 0.8253, 0.9358], ["Al", 0.8637, 0.0213, 0.5592], ["O", 0.5216, 0.2946, 0.8456], ["Mg", 0.0706, 0.1781, 0.5377], ["Al", 0.4528, 0.0798, 0.789]]}, "definitions": "The barrier for holes is the channel's valence edge less the insulator's, and that for electrons is the insulator's conduction edge less the channel's. By our own rule, the glass's valence edge passes over one filled level for every 20 anions, which in oxides usually puts it 0.2 to 0.7 eV under the highest, and with nitrogen can put it further. Its conduction edge passes over up to as many empty levels that are spread over fewer than ten atoms.", "run_times": ["r²SCAN and HSE06 on the channel's crystal in our DFT code (8 atoms): 28 s on 16 vCPUs (AMD EPYC).", "melt, quench and vibrations of the glass with PET-MAD, 6 runs (125 atoms): 3,907 to 4,171 s each on 4 vCPUs (AMD EPYC).", "r²SCAN relaxation of the glass in our DFT code, 6 runs (125 atoms): 93 to 195 s each on 16 vCPUs (AMD EPYC).", "levels of the glass in our DFT code, once with HSE06 and twice with dielectric-dependent PBE0, 6 runs (125 atoms): 194 to 330 s each on 16 vCPUs (AMD EPYC).", "melt and quench of the insulator on the channel with PET-MAD, 10 runs (274 atoms): 1,284 to 1,619 s each on 16 vCPUs (AMD EPYC).", "r²SCAN relaxation of the stack in our DFT code, 10 runs (274 atoms): 150 to 341 s each on 16 vCPUs (AMD EPYC, Intel Xeon)."]}